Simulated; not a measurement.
{"property": "core-level binding energies and their shifts (XPS)", "surface": "bare Pt(111)", "species": "What this step leaves on the surface.", "step": "Further dissociation, on bare Pt(111): first W(CO)₆ dissociates at its bond to CO; and in this step the fragment gives CO to the face", "equation": "W(CO)₅* → W(CO)₄* + CO*", "notation": "A star marks what is bound to the surface. CO is carbonyl.", "molecules": ["W(CO)₆, hexacarbonyltungsten"], "structure_from": "r²SCAN+rVV10 in our DFT code relaxed it, after a search with a learned potential. In that functional the step's energy is -0.18 eV, where a negative one is downhill. That doesn't show that the step occurs, and the product may have lower forms.", "series": ["Core levels after a step on several surfaces: first W(CO)₆ dissociates at its bond to CO; and in this step the fragment gives CO to the face, changing the surface", "Core levels after a step on bare Pt(111): first WL₆ dissociates at its bond to L; and in this step the fragment gives L to the face, changing the ligand L", "Core levels after a step on bare Pt(111): W(CO)₆ loses one CO after another, the first as it arrives from the gas, changing the number of ligands already lost"], "slab": "The slab was cut from the bulk crystal, with 4 atomic layers. The lowest 2 are held at the bulk's places. Here its cell has 64 Pt, W, 6 C and 6 O in all, on 1.07 nm², which makes 0.94 of the added species per nm².", "definition": "A binding energy is the energy that takes one electron out of that atom's core shell, with the other electrons relaxed and the nuclei held, as in the main line of an X-ray photoelectron spectrum (XPS). It counts from the Fermi level. For a shift from a gas, the clean face's work function is added. A shift is this line less the other, so that a positive one is a higher binding energy. Its initial-state part is the change in the depth of the shell's Kohn–Sham level without a hole, and its final-state part is the rest, which is negative where the hole is better screened. Satellites, multiplets and vibrations are left out.", "method": "Plane-wave PAW DFT in VASP 6.6.1, in r²SCAN, RPBE and PBEsol, all on that one structure, with a cutoff of 450 eV, real-space projectors, Gaussian smearing of 0.15 eV, a Γ-centred 3×3 mesh, and the Coulomb kernel cut off across the vacuum. The PAW files are Pt, W_sv_GW, C and O. Each energy is the difference of two self-consistent total energies, with and without the hole (ΔSCF). The hole is spherical and has no spin, and the rest of the core is frozen. The runs have no spin. The electron goes to the Fermi level. Our own classical correction, for a charge and its mirror image with the calculated dipole, takes out the repulsion of the hole's periodic images. Charges are Bader's, from critic2, and count the hole's own. They're only a rough guide to a shift, since a hole makes its atom's basin swell, and the border between two atoms of one element moves easily. So a species' gain of Bader electrons overstates what the hole draws from the slab, most of all where its atom is bonded to the surface. A bond here is a distance within about 0.4 Å of the sum of two covalent radii.", "scale": "The calculation gives only differences, so each functional is made to match one measured line of each element, which no shift depends on: W 4f7/2 at 31.4 eV from the Fermi level in tungsten (as given by the X-Ray Data Booklet); C 1s at 290.84 eV in CH4 gas (as given by Wang and Chong, 2025); O 1s at 539.9 eV in H2O gas (as given by Ozaki et al., 2016); Pt 4f7/2 at 71.07 eV from the Fermi level in platinum (as given by NIST Technical Note 1289).", "known_errors": "Our lab check was on faces of metals, clean and with atoms or small molecules. r²SCAN missed 19 measured shifts of the substrate's own top atoms by 0.07 eV on average, or 20% of their mean size (RPBE by 0.06 eV and PBEsol by 0.06 eV), and by 0.1 at most, and had the right sign in 15 of the 15 of 0.2 eV or more. It missed 34 binding energies by 0.20 eV on average, or 0.05% (RPBE by 0.26 eV and PBEsol by 0.27 eV), and by 0.7 at most. In a change of those from one species or surface to another it missed by 0.29 eV, or 23% of the changes' mean size. That met our own marks. It had no case like this one, with such a species on this sort of substrate, so these values' errors may be larger. A transition metal's own line in a compound is less sure: r²SCAN missed 6 measured shifts of Ti, Cr, Fe and Co between gases by 0.45 eV on average, or 18% (HSE06 by 0.30 eV). The scale of W is set in a metallic crystal, and carries over to other materials less well. On such scales r²SCAN's binding energies of gases were off from measurements by -0.1 to +0.1 eV for Sn, -1.2 to -0.3 eV for Ti, -1.1 to -0.3 eV for Cr, +0.3 to +0.4 eV for Fe and +0.2 to +0.9 eV for Co (at most 0.3%), and no other element was tested. A distance between such a line and another element's has that error too, and shifts between like compounds should be surer. On the molecules by which we chose the PAW files, r²SCAN's shifts differed on average from those of all-electron PySCF, whose whole core relaxes, by 0.07 eV for W (1%; 4 molecules; 0.03 eV in the final-state part alone), 0.05 eV for C (1%; 10 molecules; 0.03 eV in the final-state part alone), 0.03 eV for O (2%; 8 molecules; 0.05 eV in the final-state part alone) and 0.03 eV for Pt (2%; 3 molecules; 0.05 eV in the final-state part alone). In tests on Al, Cu or Ru, a line moved by 0.02 eV on average and 0.07 at most with the holes twice as far apart, at the same coverage (6 holes, in PBEsol); by 0.01 eV on average and 0.02 at most with a finer k-mesh (6 holes, in PBEsol); by 0.04 eV on average and 0.14 at most with a cutoff of 600 eV and exact projectors (6 holes, in r²SCAN). At the top of a tall species the holes' distance moved one by 0.11 eV. No thicker slab of a metal was tested. No shift of a surface species from a free molecule was checked against measurements, and such a one also has the error of the face's vacuum level. The lines are for this coverage, and include the field of the species in the other cells. In three PBEsol tests outside metals, a quarter of the coverage moved a line by 0.14 to 0.37 eV, or 14 to 27% of the species' change to the vacuum level. A line also depends on its structure: bonds 0.02 Å shorter moved one molecule's Hf 4f by 0.22 eV.", "doubts_on_the_structure": ["The program warned of the electronic state or energy of the lowest product (unconfirmed nonmagnetic state)."], "substrate": {"about": "Its own lines are of a hole in a supercell of 64 atoms of the bulk crystal, at the slab's calculated lattice. The scales' crystals have lattices of their own, so even a pure metal's line can differ a little from the one that sets its scale.", "binding_energy_eV": {"Pt 4f7/2": {"r²SCAN": 71.06, "RPBE": 71.06, "PBEsol": 71.06}}, "clean_face's_work_function_eV": {"r²SCAN": 5.79, "RPBE": 5.53, "PBEsol": 5.84}, "work_function_with_the_species_in_r²SCAN_eV": 6.1}, "lines": [{"line": "W 4f7/2", "atom": "W1", "which_is": "W in C4O4W, bonded to 4 C, and to 4 Pt of the surface", "atoms_like_it_with_itself": 1, "bond_lengths_ang": {"C": [1.99, 2.01, 2.04, 2.05], "surface Pt": [2.58, 2.65, 2.89, 3.38]}, "height_over_the_clean_face's_outermost_heavy_atom_ang": 2.2, "binding_energy_eV": {"r²SCAN": 31.03, "RPBE": 31.05, "PBEsol": 31.01}, "in_r²SCAN": {"bader_charge_without_and_with_the_hole_e": [1.57, 1.19], "species'_gain_of_bader_electrons_with_the_hole": 1.02, "correction_for_the_hole's_images_already_included_eV": -0.01}}, {"line": "C 1s", "atom": "C2", "which_is": "C in CO, bonded to O, and to 3 Pt of the surface", "atoms_like_it_with_itself": 2, "bond_lengths_ang": {"O": [1.18], "surface Pt": [2.08, 2.09, 2.1]}, "height_over_the_clean_face's_outermost_heavy_atom_ang": 1.4, "binding_energy_eV": {"r²SCAN": 285.72, "RPBE": 285.67, "PBEsol": 285.86}, "in_r²SCAN": {"bader_charge_without_and_with_the_hole_e": [0.88, 0.14], "species'_gain_of_bader_electrons_with_the_hole": 1.19, "range_of_the_like_atoms'_initial-state_shifts_from_this_one_eV": [0.0, 0.07], "correction_for_the_hole's_images_already_included_eV": 0.0}}, {"line": "O 1s", "atom": "O3", "which_is": "O in CO, bonded to C", "atoms_like_it_with_itself": 2, "bond_lengths_ang": {"C": [1.18]}, "height_over_the_clean_face's_outermost_heavy_atom_ang": 2.6, "binding_energy_eV": {"r²SCAN": 530.35, "RPBE": 530.39, "PBEsol": 530.49}, "in_r²SCAN": {"bader_charge_without_and_with_the_hole_e": [-1.09, -0.71], "species'_gain_of_bader_electrons_with_the_hole": 0.91, "correction_for_the_hole's_images_already_included_eV": 0.0}}, {"line": "C 1s", "atom": "C4", "which_is": "C in C4O4W, bonded to O and W", "atoms_like_it_with_itself": 4, "bond_lengths_ang": {"O": [1.14], "W": [2.01]}, "height_over_the_clean_face's_outermost_heavy_atom_ang": 3.7, "binding_energy_eV": {"r²SCAN": 285.32, "RPBE": 285.18, "PBEsol": 285.38}, "in_r²SCAN": {"bader_charge_without_and_with_the_hole_e": [0.87, 0.22], "species'_gain_of_bader_electrons_with_the_hole": 0.87, "range_of_the_like_atoms'_initial-state_shifts_from_this_one_eV": [-0.02, 0.29], "correction_for_the_hole's_images_already_included_eV": -0.01}}, {"line": "O 1s", "atom": "O5", "which_is": "O in C4O4W, bonded to C", "atoms_like_it_with_itself": 4, "bond_lengths_ang": {"C": [1.15]}, "height_over_the_clean_face's_outermost_heavy_atom_ang": 3.0, "binding_energy_eV": {"r²SCAN": 531.61, "RPBE": 531.59, "PBEsol": 531.66}, "in_r²SCAN": {"bader_charge_without_and_with_the_hole_e": [-1.12, -0.72], "species'_gain_of_bader_electrons_with_the_hole": 0.83, "range_of_the_like_atoms'_initial-state_shifts_from_this_one_eV": [-0.14, 0.25], "correction_for_the_hole's_images_already_included_eV": -0.01}}, {"line": "Pt 4f7/2", "atom": "Pt6", "which_is": "surface Pt bonded to 9 Pt, and to C and W of the species", "atoms_like_it_with_itself": 1, "bond_lengths_ang": {"Pt": "2.79 to 2.93", "species C": [2.09], "species W": [3.38]}, "height_over_the_clean_face's_outermost_heavy_atom_ang": 0.2, "binding_energy_eV": {"r²SCAN": 71.12, "RPBE": 71.09, "PBEsol": 71.08}, "shifts": [{"from": "the substrate's own line", "eV": {"r²SCAN": 0.06, "RPBE": 0.02, "PBEsol": 0.01}, "initial-state_part_in_r²SCAN_eV": -0.3, "final-state_part_in_r²SCAN_eV": 0.36}], "in_r²SCAN": {"bader_charge_without_and_with_the_hole_e": [-0.01, 0.08], "correction_for_the_hole's_images_already_included_eV": 0.0}}, {"line": "Pt 4f7/2", "atom": "Pt7", "which_is": "surface Pt bonded to 9 Pt, and to C of the species", "atoms_like_it_with_itself": 5, "bond_lengths_ang": {"Pt": "2.71 to 2.88", "species C": [2.08]}, "height_over_the_clean_face's_outermost_heavy_atom_ang": 0.1, "binding_energy_eV": {"r²SCAN": 71.21, "RPBE": 71.16, "PBEsol": 71.15}, "shifts": [{"from": "the substrate's own line", "eV": {"r²SCAN": 0.14, "RPBE": 0.1, "PBEsol": 0.08}, "initial-state_part_in_r²SCAN_eV": -0.2, "final-state_part_in_r²SCAN_eV": 0.34}], "in_r²SCAN": {"bader_charge_without_and_with_the_hole_e": [0.05, 0.1], "range_of_the_like_atoms'_initial-state_shifts_from_this_one_eV": [-0.05, 0.06], "correction_for_the_hole's_images_already_included_eV": 0.0}}, {"line": "Pt 4f7/2", "atom": "Pt8", "which_is": "surface Pt bonded to 9 Pt, and to W of the species", "atoms_like_it_with_itself": 1, "bond_lengths_ang": {"Pt": "2.74 to 2.86", "species W": [2.89]}, "height_over_the_clean_face's_outermost_heavy_atom_ang": 0.1, "binding_energy_eV": {"r²SCAN": 70.88, "RPBE": 70.86, "PBEsol": 70.86}, "shifts": [{"from": "the substrate's own line", "eV": {"r²SCAN": -0.18, "RPBE": -0.2, "PBEsol": -0.2}, "initial-state_part_in_r²SCAN_eV": -0.35, "final-state_part_in_r²SCAN_eV": 0.17}], "in_r²SCAN": {"bader_charge_without_and_with_the_hole_e": [-0.14, -0.07], "correction_for_the_hole's_images_already_included_eV": 0.0}}, {"line": "Pt 4f7/2", "atom": "Pt9", "which_is": "surface Pt bonded to 9 Pt, and to W of the species", "atoms_like_it_with_itself": 2, "bond_lengths_ang": {"Pt": "2.71 to 2.93", "species W": [2.65]}, "height_over_the_clean_face's_outermost_heavy_atom_ang": 0.1, "binding_energy_eV": {"r²SCAN": 71.33, "RPBE": 71.28, "PBEsol": 71.27}, "shifts": [{"from": "the substrate's own line", "eV": {"r²SCAN": 0.27, "RPBE": 0.22, "PBEsol": 0.21}, "initial-state_part_in_r²SCAN_eV": 0.01, "final-state_part_in_r²SCAN_eV": 0.26}], "in_r²SCAN": {"bader_charge_without_and_with_the_hole_e": [-0.16, -0.09], "range_of_the_like_atoms'_initial-state_shifts_from_this_one_eV": [0.0, 0.07], "correction_for_the_hole's_images_already_included_eV": 0.0}}], "agreement_of_the_functionals": {"shifts_whose_sign_they_agree_on": 2, "shifts_whose_sign_they_disagree_on": 0, "other_shifts_within_0.1_eV_of_zero_in_one_or_more": 2, "their_mean_span": "0.05 eV, or 30% of the shifts' mean size"}, "clean_face's_top_atoms'_binding_energies_in_r²SCAN_eV": ["Pt bonded to 9 Pt, 0.0 Å deep: 70.72", "Pt bonded to 12 Pt, 2.3 Å deep: 71.01"], "structure": {"about": "In Å, with z along the outward normal. The atoms with lines are numbered, and the rest of the species and the slab's nearest atoms follow.", "cell_ang": [[11.102, 0.0, 0.0], [-5.551, 9.615, 0.0], [0.0, 0.0, 22.0]], "atoms": ["W1 0.00 0.00 0.00", "C2 -3.08 5.10 -0.75", "O3 3.98 -0.42 0.46", "C4 1.08 -0.78 1.50", "O5 1.83 2.45 0.87", "Pt6 2.44 -1.25 -1.97", "Pt7 -3.06 3.48 -2.06", "Pt8 -1.68 1.11 -2.08", "Pt9 1.10 1.19 -2.10", "O -3.08 5.12 0.43", "C -1.34 1.10 0.97", "O -2.13 1.74 1.50", "C 1.19 1.60 0.44", "C -1.23 -1.50 0.67", "O -1.88 -2.31 1.14", "C 3.93 -0.46 -0.72", "O 1.70 -1.26 2.33", "Pt 5.27 -1.31 -2.07", "Pt -1.66 5.90 -2.06", "Pt 3.90 1.14 -2.08", "Pt -4.49 5.91 -2.07", "Pt -0.35 -1.36 -2.17", "Pt -4.41 1.12 -2.19", "Pt -0.26 3.53 -2.19", "Pt 2.50 3.54 -2.19", "Pt 2.49 1.88 -4.43", "Pt -3.10 -1.30 -2.19", "Pt -0.28 1.89 -4.44", "Pt -5.87 3.49 -2.19", "Pt -3.04 1.92 -4.44", "Pt -1.68 -0.50 -4.45", "Pt 1.11 -0.51 -4.40", "Pt -4.44 4.30 -4.44", "Pt -1.69 4.32 -4.44", "Pt 3.86 -0.51 -4.42", "Pt 2.48 -2.89 -4.40"]}, "run_times": ["the ground state of a slab in VASP, in PBEsol and then RPBE and then r²SCAN (77 atoms): 2,107 s on 16 vCPUs (Intel Xeon).", "a core hole of a slab in VASP, in PBEsol and then RPBE and then r²SCAN, 9 runs (77 atoms): 1,776 to 3,446 s each on 16 vCPUs (AMD EPYC, Intel Xeon)."]}